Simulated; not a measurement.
{"formula": "LaRhAl4Si2", "space_group": "P4/mmm", "property": "electron–phonon coupling and superconductivity", "method": {"name": "Harmonic phonons and their coupling to the electrons by linear response in r²SCAN, without spin–orbit coupling, and then the isotropic Eliashberg equations, with an assumed μ* of 0.13, the conventional value (arXiv:cond-mat/9604124), which we take at the phonons' root mean square energy", "program": "our DFT code", "known_error": "In our tests on 39 superconductors it gave 0.3 to 5.5 times the measured transition temperature, and typically 1.3 times, on 20 its λ was typically 1.5 times the value inferred from experiment, and a few metals that hardly superconduct, or don't, got transitions of up to 12 K."}, "notes": ["The mesh of phonons stands for a supercell 12 Å wide. The electrons' smearing of 0.4 eV, with which the phonons were calculated, can hide a weak charge-density wave. For the sums over the Fermi surface, the phonons and their coupling were interpolated onto a much denser mesh.", "Our own script gets the gap at 0 K, which is Δ and not 2Δ, from the isotropic transition by Mitrović's fit, the coherence length from that gap, and the penetration depth from λ and the plasma energy, as means over directions for a crystal without defects."], "caution": "Some of these results are doubtful; see the notes after them.", "structure": {"cell": {"a": 4.247, "c": 8.045}, "sites": [["La", "1a", 0, 0, 0], ["Rh", "1b", 0, 0, 0.5], ["Al", "4i", 0, 0.5, 0.3339], ["Si", "2h", 0.5, 0.5, 0.144]], "relaxed_in": "r²SCAN", "starting_structure": "a calculated one, made by putting other elements into a structure from the Materials Project or the Crystallography Open Database and relaxing it with the learned potential PET-OMat"}, "values": {"electron_phonon_coupling_lambda": 0.45, "lambda_by_the_element_that_moves": {"La": 0.13, "Rh": 0.05, "Al": 0.17, "Si": 0.1}, "three_lowest_branches_share_of_lambda_percent": 32, "most_strongly_coupled_share_of_the_zone_that_gives_half_of_lambda_percent": 35, "superconducting_temperature_K": 0.75, "superconducting_temperature_at_other_mu_star_K": {"0.10": 1.5, "0.16": 0.32}, "superconducting_temperature_anisotropic_K": 0.92, "superconducting_temperature_by_mcmillans_formula_K": 0.93, "superconducting_temperature_by_allen_and_dynes_formula_K": 0.94, "superconducting_gap_meV": 0.11, "london_penetration_depth_nm": 62, "coherence_length_nm": 730, "sommerfeld_coefficient_with_phonon_enhancement_mJ_per_K2_per_mol_of_formula_units": 8.5, "states_of_both_spins_at_fermi_level_per_eV_per_atom": 0.31, "plasma_energy_eV": 3.8, "root_mean_square_fermi_speed_1e6_m_per_s": 0.57, "coupling_weighted_logarithmic_mean_phonon_energy_meV": 19, "coupling_weighted_root_mean_square_phonon_energy_meV": 26, "lambda_times_mean_square_phonon_energy_meV2": 300, "phonon_energy_below_which_half_of_lambda_lies_meV": 19, "highest_phonon_energy_meV": 56}, "ground_state": {"method": "r²SCAN", "program": "our DFT code", "energy_above_hull_meV_per_atom": 0, "magnetic_order": "none"}, "repeats": [{"of": "Eliashberg theory", "report": ["Superconductivity: VASP repeated it on the same r²SCAN crystal, by moving atoms in a supercell of 128 atoms, 12.0 Å wide, and worked out the matrix elements between 600 points of the Fermi surface. Our own sum over them gives λ = 0.45, with 0.32 states per eV per atom at VASP's Fermi level. The phonons that couple have a logarithmic mean of 19.0 meV and a root mean square of 26.2 meV, so λ⟨ω²⟩ = 312 meV². From that spectrum, EPW's isotropic Eliashberg equations with μ* = 0.13, which its input has rescaled to its cutoff, give a transition at 0.81 K. VASP's sample of the Fermi surface leaves its transition of 0.81 K uncertain by about 10%. On VASP's own bands, γ is then 8.75 mJ/(mol K²), the penetration depth 62 nm and the coherence length 662 nm. The anisotropic equations weren't repeated. A soft phonon that lies between the supercell's own wavevectors can be missed, which puts λ too low.", "VASP took the crystal as our DFT code had relaxed it, so that structure is unchecked. VASP's values come from a supercell of 128 atoms, 12.0 Å wide, with phonons that are interpolated plainly. The repeat's λ is our own sum over VASP's matrix elements."], "run_times": {"this_calculation": ["EPW, isotropic Eliashberg transition temperature from a given α²F: 13 s on 4 vCPUs (AMD EPYC)."]}}], "notes_on_the_results": {"notes": ["The anisotropic transition temperature is from equations that let the gap vary over the Fermi surface, and follow the density of states away from the Fermi level. At a quarter of that temperature, the middle 90% of the states at the Fermi level have gaps of 0.091 to 0.176 meV, a spread of 64% of their mean. With a transition under 1 K, that spread is unsure, and isn't among the values.", "With an eighth of the points on the mesh for the Fermi surface, λ comes out 2% lower, and the transition within 0.1 K. The full mesh's density of states is within 3% of the converged one. The phonons' own mesh wasn't refined. At q = (0, 0, 0.5), q = (0.5, 0, 0.5) and q = (0.5, 0.5, 0.5) in the reciprocal axes of the cell that is given, where a distortion would double the primitive cell, the phonons are merely interpolated, so an instability there could be missed."]}, "run_times": {"this_property": ["Our DFT code, r²SCAN single point, 2 runs (8 atoms): 5 s (64 k-points) and 10 s (576 k-points) on 4 vCPUs (Intel Xeon).", "Our DFT code, r²SCAN relaxation (8 atoms, 294 k-points, 5 steps): 12 s on 4 vCPUs (Intel Xeon).", "Our DFT code, r²SCAN relaxation (8 atoms, 576 k-points, 4 steps): 11 s on 16 vCPUs (Intel Xeon).", "Our DFT code, r²SCAN DFPT electron–phonon coupling with its ground state, Boltzmann resistivity and Eliashberg equations (8 atoms, 216 k-points, 8-point q-mesh, 8,000-point fine k- and q-mesh): 64 min on 16 vCPUs (Intel Xeon).", "Together these used 17 vCPU-hours."]}}